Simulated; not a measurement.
{"formula": "PbBiMnO6", "space_group": "P-31c", "property": "relaxed structure and formation energy", "method": {"name": "r²SCAN", "program": "dft", "known_error": "On oxides and halides in our tests, it missed measured formation enthalpies by 0.07 eV per atom and volumes by 1% on average. Its competing phases and elements may have used any of our builds. Put on one zero, their energies agreed within 0.13 meV per atom in nine of ten, but about one magnetic run in fifty ended in another state."}, "notes": ["A learned potential took the relaxation's first steps, and DFT finished it. No distortion of lower symmetry was looked for, except any that an order of spins or orbitals brings, so the crystal may be unstable against one.", "The values with spin–orbit coupling rest on a further run, with no atom moved and the spins started along c. All the others leave it out. In our tests on four compounds of Pb, formation energies lay 0.12 eV per atom below measured enthalpies on average without the coupling, and 0.03 below with it.", "The hull is built from a list of measured and predicted phases of these elements, in the same method. Most of those were relaxed by a learned potential and then loosely by DFT, which in a few left the potential's cell as it was.", "In our tests the cohesive energies of 22 transition metals missed by 0.4 eV per atom on average, and a compound carries its elements' errors in proportion.", "Without spin–orbit coupling, which lowers free atoms of Tl, Pb, Bi and Po, the cohesive energy is too high.", "Our list of phases has no other structure of this formula, so none was compared.", "Without a U, r²SCAN can turn an insulating oxide or halide with moments into a metal.", "r²SCAN can give a metal moments that are too large, or that the real one lacks, and can choose the wrong order."], "caution": "Some of these results are doubtful; see the notes after them.", "structure": {"cell": {"a": 5.293, "c": 9.676}, "sites": [["Pb", "2b", 0, 0, 0], ["Bi", "2c", "1/3", "2/3", 0.25], ["Mn", "2d", "2/3", "1/3", 0.25], ["O", "12i", 0.0302, 0.3819, 0.6381]], "relaxed_in": "r²SCAN", "before_relaxation": {"source": "a calculated one from the Alexandria database", "space_group": "P-31c", "cell": {"a": 5.386, "c": 9.805}, "sites": [["Pb", "2b", 0, 0, 0], ["Bi", "2c", "1/3", "2/3", 0.25], ["Mn", "2d", "2/3", "1/3", 0.25], ["O", "12i", 0.029, 0.3794, 0.6367]]}}, "values": {"formation_energy_eV_per_atom": -1.273, "energy_above_hull_meV_per_atom": 110, "cohesive_energy_eV_per_atom": 4.09, "band_gap_eV": 0.0, "states_at_fermi_level_per_eV_per_atom": 0.23, "unenhanced_sommerfeld_coefficient_mJ_per_K2_per_mol_of_atoms": 0.55, "density_g_per_cm3": 8.02, "volume_Å3_per_atom": 13.04, "magnetic_order": "antiferromagnetic", "kind_of_order_is_decided_in_this_method": true, "net_moment_μB_per_formula_unit": 0.0, "formation_energy_with_spin_orbit_eV_per_atom": -1.186, "band_gap_with_spin_orbit_eV": 0.0, "states_at_fermi_level_with_spin_orbit_per_eV_per_atom": 0.24, "dimensions_of_bonding": 3, "is_polar": false, "nearest_neighbours_Å": {"Mn–O": 1.9, "Bi–O": 2.11, "Pb–O": 2.36}, "neighbours": {"Pb": "6 O at 2.36 Å [PbO₆ octahedron]", "Bi": "6 O at 2.11 Å [BiO₆ octahedron, angles 76 to 96°]", "Mn": "6 O at 1.90 Å [MnO₆ octahedron, angles 86 to 93°]", "O": "1 Mn at 1.90 Å, 1 Bi at 2.11 Å and 1 Pb at 2.36 Å"}, "shortest_distances_of_other_pairs_Å": {"Bi–Mn": 3.06, "Pb–Bi": 3.9, "Pb–Mn": 3.9}, "lowest_mixture_of_other_formulas": [{"formula": "Bi3Mn3O11", "space_group": "Pn-3", "share_of_atoms": 0.63, "formation_energy_eV_per_atom": -1.685, "structure_is_by_analogy": true}, {"formula": "PbO2", "space_group": "P4_2/mnm", "share_of_atoms": 0.333, "formation_energy_eV_per_atom": -0.964, "structure_is_from": "the Materials Project"}, {"formula": "O2", "space_group": "C2/m", "share_of_atoms": 0.037, "formation_energy_eV_per_atom": -0.028, "structure_is_from": "the Materials Project"}], "energy_above_that_mixture_meV_per_atom": 110}, "notes_on_the_results": {"notes": ["The states at the Fermi level are averaged over about 0.1 eV. Its bands overlap so little that this average may be what gives it most of them, so they and the Sommerfeld coefficient are only rough.", "Through its 6 O, Pb shares corners with 6 Bi and 6 Mn. Through its 6 O, Bi shares edges with 3 Mn, and corners with 6 Pb. Through its 6 O, Mn shares edges with 3 Bi, and corners with 6 Pb.", "The formation energy is relative to fcc Pb, rhombohedral Bi, antiferromagnetic δ-Mn (lower in r²SCAN than its usual form) and O₂ molecules.", "It has no gap, as the valence and conduction bands overlap, by at least 0.12 eV.", "With spin–orbit coupling it has no gap, as the valence and conduction bands overlap by at least 0.12 eV. Without it there is none, as they overlap by at least 0.12 eV. The two overlaps come from different k-points, so a change in them needn't all be the coupling's."]}, "run_times": {"relaxation_and_ground_state": ["The learned potential PET-OMat, first guess at the structure, which DFT may not use (18 atoms): 14 s on 4 vCPUs (Intel Xeon).", "r²SCAN single point, 11 runs (18 atoms): from 9 s (75 k-points, light settings) to 23 s (75 k-points, spin-polarised, light settings) on 4 vCPUs (Intel Xeon), summing to 3.0 min.", "r²SCAN single point, 12 runs (spin-polarised): from 7 s to 41 s (both of those: 36 atoms, 54 k-points, light settings) on 16 vCPUs, summing to 4.3 min.", "r²SCAN relaxation, 2 runs (spin-polarised, 6 steps): 24 s (36 atoms, 90 k-points) and 44 s (18 atoms, 196 k-points) on 16 vCPUs.", "r²SCAN single point with band energies, 3 runs (36 atoms, 250 k-points, spin-polarised): from 48 s (bands at 69 k-points) to 3.7 min (bands at 174 k-points) on 16 vCPUs, summing to 6.8 min.", "r²SCAN single point with density of states (36 atoms, 54 k-points, 432-point k-mesh for the density of states, spin-polarised): 35 s on 16 vCPUs (AMD EPYC).", "r²SCAN+SOC single point with density of states (36 atoms, 54 k-points, 432-point k-mesh for the density of states): 41 min on 16 vCPUs (Intel Xeon).", "r²SCAN+SOC single point with band energies (36 atoms, 54 k-points, bands at 16 k-points): 55 s on 16 vCPUs (AMD EPYC).", "Together these used 15 vCPU-hours."]}}